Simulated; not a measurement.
{"formula": "La3Sc2Ag3", "space_group": "Immm", "property": "magnetic ground state among collinear orders", "method": {"name": "r²SCAN", "program": "dft", "known_error": "On metals with no moment on V to Ni or in an f shell in our tests, it told rightly whether a magnet has a net moment or is an antiferromagnet in 4 of 7, gave moments to 7 of 18 that have no magnetic order, and made weak magnets' moments several times too large. Its competing phases and elements may have used any of our builds. Put on one zero, their energies agreed within 0.13 meV per atom in nine of ten, but about one magnetic run in fifty ended in another state."}, "notes": ["The moments are spins alone, and a site's is that within a sphere whose radius is about 0.4 of its atom's shortest bond.", "A label such as La1 counts that element's sites, in the structure's order."], "caution": "Some of these results are doubtful; see the notes after them.", "structure": {"cell": {"a": 3.583, "b": 5.459, "c": 22.048}, "sites": [["La", "2a", 0, 0, 0], ["La", "4j", 0.5, 0, 0.3751], ["Sc", "4i", 0, 0, 0.2349], ["Ag", "2c", 0.5, 0.5, 0], ["Ag", "4j", 0.5, 0, 0.1334]], "relaxed_in": "r²SCAN", "starting_structure": "a calculated one from the Alexandria database"}, "values": {"magnetic_order": "ferromagnetic", "kind_of_order_is_decided_in_this_method": false, "net_moment_μB_per_formula_unit": 1.87, "magnetisation_T": 0.1, "site_moments_μB": {"La1": 0.1, "La2": 0.15, "Sc": 0.26}, "spin_polarisation_at_fermi_level_percent": -9, "list_of_orders": [{"order": "parallel spins (0.1 μB on La)", "energy_meV_per_magnetic_atom": 0}, {"order": "spins opposed in none of the Sc–Sc pairs at 3.33 Å and all of the La2–La2 pairs at 5.51 Å", "energy_meV_per_magnetic_atom": 2.4}, {"order": "spins opposed in half of the Sc–Sc pairs at 3.33 Å and all of the La2–La2 pairs at 5.51 Å (0.1 μB on La)", "energy_meV_per_magnetic_atom": 2.9}]}, "ground_state": {"method": "r²SCAN", "program": "dft", "energy_above_hull_meV_per_atom": 47}, "notes_on_the_results": {"notes": ["By their coarse meshes of k-points, the list's energies can be several meV off.", "The polarisation is averaged over about 0.1 eV, and is negative since it favours the minority spin.", "The magnetic order is undecided, since the lowest states are too close to rank with confidence. One of them has opposed spins and no net moment, and the values are for another. DFT often gives a metal weak moments that the real one lacks, so this one's may not be real.", "This is the lowest state found from 11 collinear starts. The list's distances and energies, per magnetic atom, are from rougher runs with fewer k-points, on the structure relaxed from parallel spins. With the two compared states relaxed and with the full k-points, the best other state (spins opposed in half of the Sc–Sc pairs at 3.33 Å and all of La2–La2 at 5.51 Å) lies 0.4 meV per magnetic atom higher. The list leaves out further states, from +5.6 up. The atoms that count as magnetic here are 2/3 of the La and all of the Sc."]}}